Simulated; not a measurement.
{"formula": "Zn2NiSeO6", "space_group": "C2/c", "property": "electric field gradients and quadrupole couplings", "method": {"name": "r²SCAN+U (U = 2.4 eV on Ni)", "program": "our DFT code", "known_error": "In our tests on 74 crystals, none a known magnet or with a U, 83 quadrupole couplings lay typically 10% from the measured ones, but small ones can be far off, and in four salts with nearly degenerate d orbitals Fe's Mössbauer splittings were mostly 1.6 to 3 times too large."}, "notes": ["The gradients are for atoms at rest. Vzz is the tensor's principal value of largest size. A coupling is the size of eQVzz/h, for the isotope's tabulated quadrupole moment Q (Stone, IAEA, INDC(NDS)-0833, 2021). A site's number counts its element's sites in the structure's order.", "The gradient at Ni is less sure than the known error says. In our repeats of gradients over 0.3 × 10²¹ V/m² that passed our other checks, our DFT code's and VASP's sizes differed by over a quarter at 17 of 48 sites of Ni and 12 of 44 of Ir, against 4% of all others.", "The gradients are those of the magnetic state, whose order, uneven filling of the orbitals or slight distortion can give a site a gradient or an asymmetry that the structure's symmetry forbids. Where it makes a site's atoms differ, the largest is given. An NQR line leaves out the hyperfine field of that order, which would split it.", "The remaining notes are on the crystal's structure and ground state.", "In our tests on oxides of divalent Mn or Ni, the gap in r²SCAN with a U was mostly too narrow, by up to 1.8 eV.", "r²SCAN+U can choose the wrong magnetic order, or give one to a crystal that really has none."], "caution": "Some of these results are doubtful; see the notes after them.", "structure": {"cell": {"a": 9.399, "b": 8.744, "c": 5.152, "beta": 96.38}, "sites": [["Zn", "8f", 0.1832, 0.0987, 0.2902], ["Ni", "4e", 0, 0.4155, 0.25], ["Se", "4e", 0, 0.76, 0.25], ["O", "8f", 0.1024, 0.2556, 0.061], ["O", "8f", 0.1089, 0.3994, 0.6245], ["O", "8f", 0.1202, 0.1017, 0.6419]], "relaxed_in": "r²SCAN+U (U = 2.4 eV on Ni)", "starting_structure": "a calculated one from the Alexandria database"}, "values": {"sites": {"Zn": {"Vzz_1e21_V_per_m2": 3.14, "asymmetry": 0.96, "Vzz_axis": "at 72° to its shortest bond (to O)", "isotope": "67Zn", "quadrupole_coupling_size_MHz": 9.27, "highest_NQR_line_MHz": 2.47}, "Ni": {"Vzz_1e21_V_per_m2": 2.81, "asymmetry": 0.07, "isotope": "61Ni", "quadrupole_coupling_size_MHz": 11.0, "highest_NQR_line_MHz": 5.51}, "Se": {"Vzz_1e21_V_per_m2": -4.38, "asymmetry": 0.12}, "O1": {"Vzz_1e21_V_per_m2": 16.1, "asymmetry": 0.49, "isotope": "17O", "quadrupole_coupling_size_MHz": 9.94, "highest_NQR_line_MHz": 2.86}, "O2": {"Vzz_1e21_V_per_m2": 11.7, "asymmetry": 0.37, "isotope": "17O", "quadrupole_coupling_size_MHz": 7.23, "highest_NQR_line_MHz": 2.12}, "O3": {"Vzz_1e21_V_per_m2": 16.0, "asymmetry": 0.6, "isotope": "17O", "quadrupole_coupling_size_MHz": 9.89, "highest_NQR_line_MHz": 2.79}}}, "ground_state": {"method": "r²SCAN+U", "program": "our DFT code", "energy_above_hull_meV_per_atom": 35, "magnetic_order": "ferromagnetic", "kind_of_order_is_decided_in_this_method": false}, "notes_on_the_results": {"notes": ["Where the asymmetry is near 1, Vzz's sign and axis say little.", "The remaining notes are on the crystal's structure and ground state.", "The magnetic order is undecided, since the lowest states are too close to rank with confidence.", "The gap depends on the order: in r²SCAN+U and on the same k-points, another state, with opposed spins and no net moment, has a gap that is 0.14 eV wider."]}, "run_times": {"this_property": ["Our DFT code, r²SCAN+U single point with electric field gradients (20 atoms, 224 k-points, spin-polarised): 32 s on 16 vCPUs (AMD EPYC)."]}}